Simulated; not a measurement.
{"material": "AgNbO₃/K₀.₅Ag₀.₅TaO₃ on K₀.₅Ag₀.₅TaO₃(001)", "family": "junctions of perovskite oxides", "design": {"substrate": "K0.5Ag0.5TaO3", "face": "001", "first": "AgNbO3", "second": "K0.5Ag0.5TaO3"}, "junction": "AgNbO₃/K₀.₅Ag₀.₅TaO₃ on K₀.₅Ag₀.₅TaO₃(001)", "structure": "perovskite", "substrate": "K₀.₅Ag₀.₅TaO₃", "face": "(001)", "method": {"program": "dft", "version": "0.2.0 for most permittivities and relaxations of superlattices", "settings": "PAW at 520 eV. Each layer is relaxed in r²SCAN as a strained bulk crystal. Its band edges are those of a dielectric-dependent hybrid, which is PBE0 with its share of exact exchange set once to the inverse of the layer's electronic permittivity in r²SCAN. r²SCAN adds the shifts from a finer k-mesh and from spin–orbit coupling. The potentials at the atoms of an r²SCAN superlattice line up the two layers, whose middles are held while the interfaces relax, and the barriers are the mean of its two interfaces'."}, "check_against_measurements": {"summary": "The barrier for holes was compared with five measured junctions (Schafranek et al., 2011; Treske et al., 2015; Baniecki et al., 2017; Kim et al., 2019; Hoffmann et al., 2026), which are too few for a verdict. Two of the five are photoemission values that their authors think 0.3 and 0.4 eV too small, and two more junctions were left out since laboratories disagree. Its mean error was 0.58 eV in a value, more than the measured values' mean size of 0.34 eV, and 0.43 eV in a change between two junctions, which beats predicting no change (0.73 eV) only through one of the five. Two barriers calculated as 1.1 eV were measured as 0.16 and 0.30 eV, and one calculated as −0.54 eV as 0.15 eV. HSE06, which hadn't been chosen beforehand, did better on the same five, with 0.37 eV in a value and 0.16 eV in a change. The barrier for electrons did worse than predicting no change, with a mean error of 1.2 eV on six junctions, whose values were derived from valence offsets and gaps, or from tunnelling fits that their authors call underestimates (Kim et al., 2017 and 2019; Cho et al., 2021). Alloys and the gaps are unchecked.", "properties": {"barrier for holes": {"bar": "missed, with too few cases, an error in a change of 0.43 eV, against a bar of 0.35 and 0.73 for predicting no change, and an error in a value of 0.58 eV, against a bar of 0.17", "least_change_taken_as_resolved": "0.75 eV"}}, "failed": {"barrier for electrons": "an error in a change of 0.83 eV, against a bar of 0.13 and 0.27 for predicting no change"}}, "warnings": "An alloy is one small ordered cell, the interfaces are undoped, and the atoms don't vibrate. Whether a layer could be grown, or would relax its strain, separate or take another structure, is untested. Each bulk layer keeps a centre of inversion, so a ferroelectric is calculated unpolarised. The superlattice's free planes can polarise. In five junctions with a titanate, barring their moves in the plane changed the r²SCAN line-up by up to 0.05 eV. Relaxed in the DFT code's r²SCAN, eleven alloys' lattice constants lay from 0.1% below to 0.8% above the interpolated ones, so an alloy's strains can be out by that much. Two B cations in equal amounts are in rock-salt order, whose gap may be far from a random alloy's. The layers share an AO plane at one interface and a BO₂ plane at the other, and the barriers are the mean of the two. Those planes leave no charge even where the cations' valences differ, so any electron gas is left out.", "definitions": "The barrier for electrons is the second layer's conduction edge less the first's, and that for holes is the first's valence edge less the second's. Of the four methods, the last is the result, and the only one that the check against measurements speaks of. The substrate only sets the lattice in the plane. Strain is positive under tension, against a lattice that in an alloy is interpolated linearly between calculated ones.", "barriers_from_the_first_layer_into_the_second_eV": {"r²SCAN": {"electrons": 0.729, "holes": 0.255}, "HSE06": {"electrons": 0.801, "holes": 0.141}, "dielectric-dependent hybrid": {"electrons": 0.898, "holes": 0.456}, "that hybrid with spin–orbit coupling": {"electrons": 0.756, "holes": 0.561}}, "calculated_alignment": "straddling (type I)", "layers": [{"material": "AgNbO₃", "is_an_ordered_model_of_an_alloy": false, "strains_along_the_cell_vectors_in_the_plane_percent": [0.77, 0.77], "principal_strains_in_the_plane_percent": [0.77, 0.77], "strain_along_the_growth_percent": -0.47, "mean_bonds_A": {"Nb–O": 1.998}, "mean_B_O_B_angles_degrees": {"in the plane": 162.2, "across the plane": 159.3}, "electronic_permittivity_r2scan": 7.08, "share_of_exact_exchange": 0.141, "orbitals_of_the_edges_r2scan": {"valence": {"O 2p": 0.445, "Ag 4d": 0.551}, "conduction": {"Nb 4d": 0.999}}, "gap_eV": {"r²SCAN": 1.574, "HSE06": 2.588, "dielectric-dependent hybrid": 2.381, "that hybrid with spin–orbit coupling": 2.267}, "structure_before_relaxing_A": {"symbols": ["O", "O", "O", "O", "O", "O", "O", "O", "O", "O", "O", "O", "Nb", "Nb", "Nb", "Nb", "Ag", "Ag", "Ag", "Ag"], "cell": [[5.598, 0.0, 0.0], [0.0, 5.598, 0.0], [0.0, 0.0, 7.819738]], "positions": [[1.25955, 1.53945, -0.195492], [4.05855, 1.25955, 0.195492], [1.53945, 4.33845, -0.195492], [4.33845, 4.05855, 0.195492], [0.279902, 0.0, 1.954934], [2.519098, 2.799, 1.954934], [1.53945, 1.25955, 4.105361], [4.33845, 1.53945, 3.714376], [1.25955, 4.05855, 4.105361], [4.05855, 4.33845, 3.714376], [-0.279902, 0.0, 5.864803], [3.078902, 2.799, 5.864803], [0.0, 0.0, 0.0], [2.799, 2.799, 0.0], [0.0, 0.0, 3.909869], [2.799, 2.799, 3.909869], [2.799, 0.0, 1.954934], [0.0, 2.799, 1.954934], [2.799, 0.0, 5.864803], [0.0, 2.799, 5.864803]]}, "structure_after_relaxing_A": {"symbols": ["O", "O", "O", "O", "O", "O", "O", "O", "O", "O", "O", "O", "Nb", "Nb", "Nb", "Nb", "Ag", "Ag", "Ag", "Ag"], "cell": [[5.598, 0.0, 0.0], [0.0, 5.598, 0.0], [0.0, 0.134814, 7.819394]], "positions": [[1.266342, 1.664648, 7.571426], [4.065342, 1.269166, 0.247968], [1.532658, 4.463648, 7.571426], [4.331658, 4.068166, 0.247968], [0.356563, 0.033703, 1.954848], [2.442437, 2.832703, 1.954848], [1.532658, 1.336573, 4.157665], [4.331658, 1.597241, 3.661729], [1.266342, 4.135573, 4.157665], [4.065342, 4.396241, 3.661729], [5.241437, 0.10111, 5.864545], [3.155563, 2.90011, 5.864545], [0.0, 0.0, 0.0], [2.799, 2.799, -0.0], [0.0, 0.067407, 3.909697], [2.799, 2.866407, 3.909697], [2.802457, 0.033703, 1.954848], [-0.003457, 2.832703, 1.954848], [2.795543, 0.10111, 5.864545], [0.003457, 2.90011, 5.864545]]}}, {"material": "K₀.₅Ag₀.₅TaO₃", "is_an_ordered_model_of_an_alloy": true, "strains_along_the_cell_vectors_in_the_plane_percent": [0.0, 0.0], "principal_strains_in_the_plane_percent": [0.0, 0.0], "strain_along_the_growth_percent": 0.54, "mean_bonds_A": {"Ta–O": 1.983}, "mean_B_O_B_angles_degrees": {"in the plane": 179.8, "across the plane": 179.8}, "electronic_permittivity_r2scan": 5.31, "share_of_exact_exchange": 0.188, "orbitals_of_the_edges_r2scan": {"valence": {"O 2p": 0.82, "Ag 4d": 0.178}, "conduction": {"Ta 5d": 1.0}}, "gap_eV": {"r²SCAN": 2.558, "HSE06": 3.53, "dielectric-dependent hybrid": 3.735, "that hybrid with spin–orbit coupling": 3.584}, "structure_before_relaxing_A": {"symbols": ["O", "O", "O", "O", "O", "O", "O", "O", "O", "O", "O", "O", "Ta", "Ta", "Ta", "Ta", "K", "Ag", "K", "Ag"], "cell": [[5.598, 0.0, 0.0], [0.0, 5.598, 0.0], [0.0, 0.0, 7.917]], "positions": [[1.25955, 1.53945, -0.197919], [4.05855, 1.25955, 0.197919], [1.53945, 4.33845, -0.197919], [4.33845, 4.05855, 0.197919], [0.279908, 0.0, 1.97925], [2.519092, 2.799, 1.97925], [1.25955, 1.53945, 4.156419], [4.05855, 1.25955, 3.760581], [1.53945, 4.33845, 4.156419], [4.33845, 4.05855, 3.760581], [-0.279908, 0.0, 5.93775], [3.078908, 2.799, 5.93775], [0.0, 0.0, 0.0], [2.799, 2.799, 0.0], [0.0, 0.0, 3.9585], [2.799, 2.799, 3.9585], [2.799, 0.0, 1.97925], [0.0, 2.799, 1.97925], [2.799, 0.0, 5.93775], [0.0, 2.799, 5.93775]]}, "structure_after_relaxing_A": {"symbols": ["O", "O", "O", "O", "O", "O", "O", "O", "O", "O", "O", "O", "Ta", "Ta", "Ta", "Ta", "K", "Ag", "K", "Ag"], "cell": [[5.598, 0.0, 0.0], [0.0, 5.598, 0.0], [0.0, 0.0, 7.959881]], "positions": [[1.400765, 1.398228, 7.957234], [4.196732, 1.397726, -3.3e-05], [1.401268, 4.200274, 7.959914], [4.197235, 4.199772, 0.002647], [0.00146, 0.002152, 1.98997], [2.796919, 2.797313, 1.98997], [1.400765, 1.398228, 3.982587], [4.196732, 1.397726, 3.979973], [1.401268, 4.200274, 3.979908], [4.197235, 4.199772, 3.977294], [5.59654, -0.002152, 5.969911], [2.801081, 2.800687, 5.969911], [-0.0, -0.0, -0.0], [2.799, 2.799, 0.0], [-0.0, -0.0, 3.979941], [2.799, 2.799, 3.979941], [2.79897, -4.2e-05, 1.98997], [1.6e-05, 2.798903, 1.98997], [2.79903, 4.2e-05, 5.969911], [-1.6e-05, 2.799097, 5.969911]]}}], "superlattice": {"thicknesses_A": {"AgNbO₃": 21.5, "K₀.₅Ag₀.₅TaO₃": 25.9}, "atoms_held": [1, 3, 6, 8, 11, 14, 17, 20, 23, 26, 29, 31, 34, 36, 39, 42, 45, 48, 51, 53, 56, 59, 63, 66, 70, 73, 76, 79, 82, 85, 89, 92, 95, 98, 102, 105, 108, 111, 115, 118], "structure_before_relaxing_A": {"symbols": ["O", "O", "O", "O", "O", "O", "O", "O", "O", "O", "O", "O", "O", "O", "O", "O", "O", "O", "O", "O", "O", "O", "O", "O", "O", "O", "O", "O", "O", "O", "O", "O", "O", "Nb", "Nb", "Nb", "Nb", "Nb", "Nb", "Nb", "Nb", "Nb", "Nb", "Nb", "Ag", "Ag", "Ag", "Ag", "Ag", "Ag", "Ag", "Ag", "Ag", "Ag", "Ag", "O", "O", "O", "O", "O", "O", "O", "O", "O", "O", "O", "O", "O", "O", "O", "O", "O", "O", "O", "O", "O", "O", "O", "O", "O", "O", "O", "O", "O", "O", "O", "O", "O", "O", "O", "O", "O", "O", "O", "Ta", "Ta", "Ta", "Ta", "Ta", "Ta", "Ta", "Ta", "Ta", "Ta", "Ta", "Ta", "Ta", "K", "K", "K", "Ag", "Ag", "Ag", "K", "K", "K", "K", "Ag", "Ag", "Ag"], "cell": [[5.598, 0.0, 0.0], [0.0, 5.598, 0.0], [0.0, 0.370738, 47.372947]], "positions": [[1.266342, 1.900573, 47.124979], [1.266342, 1.664648, 7.571426], [1.266342, 1.799462, 15.39082], [4.065342, 1.40398, 8.067362], [4.065342, 1.538794, 15.886756], [1.532658, 4.699573, 47.124979], [1.532658, 4.463648, 7.571426], [1.532658, 4.598462, 15.39082], [4.331658, 4.20298, 8.067362], [4.331658, 4.337794, 15.886756], [0.356563, 0.033703, 1.954848], [0.356563, 0.168517, 9.774242], [0.356563, 0.303331, 17.593636], [2.442437, 2.832703, 1.954848], [2.442437, 2.967517, 9.774242], [2.442437, 3.102331, 17.593636], [1.532658, 1.336573, 4.157665], [1.532658, 1.471387, 11.977059], [1.532658, 1.606201, 19.796453], [4.331658, 1.597241, 3.661729], [4.331658, 1.732055, 11.481123], [4.331658, 1.866869, 19.300517], [1.266342, 4.135573, 4.157665], [1.266342, 4.270387, 11.977059], [1.266342, 4.405201, 19.796453], [4.065342, 4.396241, 3.661729], [4.065342, 4.531055, 11.481123], [4.065342, 4.665869, 19.300517], [5.241437, 0.10111, 5.864545], [5.241437, 0.235924, 13.683939], [3.155563, 2.90011, 5.864545], [3.155563, 3.034924, 13.683939], [3.155563, 3.169738, 21.503333], [-0.0, 0.0, 0.0], [-0.0, 0.134814, 7.819394], [-0.0, 0.269628, 15.638788], [2.799, 2.933814, 7.819394], [2.799, 3.068628, 15.638788], [-0.0, 0.067407, 3.909697], [-0.0, 0.202221, 11.729091], [-0.0, 0.337035, 19.548485], [2.799, 2.866407, 3.909697], [2.799, 3.001221, 11.729091], [2.799, 3.136035, 19.548485], [2.802457, 0.033703, 1.954848], [2.802457, 0.168517, 9.774242], [2.802457, 0.303331, 17.593636], [5.594543, 2.832703, 1.954848], [5.594543, 2.967517, 9.774242], [5.594543, 3.102331, 17.593636], [2.795543, 0.10111, 5.864545], [2.795543, 0.235924, 13.683939], [0.003457, 2.90011, 5.864545], [0.003457, 3.034924, 13.683939], [0.003457, 3.169738, 21.503333], [1.400765, 1.768967, 23.490657], [1.400765, 1.768966, 31.450538], [1.400765, 1.768966, 39.410419], [4.196732, 1.768464, 23.493271], [4.196732, 1.768464, 31.453152], [4.196732, 1.768464, 39.413033], [4.196732, 1.768464, 47.372914], [1.401268, 4.571012, 23.493337], [1.401268, 4.571013, 31.453218], [1.401268, 4.571012, 39.413099], [4.197235, 4.57051, 23.495951], [4.197235, 4.57051, 31.455832], [4.197235, 4.57051, 39.415713], [4.197235, 4.199772, 0.002647], [0.00146, 0.37289, 25.483274], [0.00146, 0.37289, 33.443155], [0.00146, 0.37289, 41.403036], [2.796919, 3.168052, 25.483274], [2.796919, 3.168052, 33.443155], [2.796919, 3.168052, 41.403036], [1.400765, 1.768966, 27.475891], [1.400765, 1.768966, 35.435772], [1.400765, 1.768966, 43.395653], [4.196732, 1.768464, 27.473277], [4.196732, 1.768464, 35.433158], [4.196732, 1.768464, 43.393039], [1.401268, 4.571012, 27.473212], [1.401268, 4.571012, 35.433093], [1.401268, 4.571012, 43.392974], [4.197235, 4.57051, 27.470598], [4.197235, 4.570511, 35.430479], [4.197235, 4.57051, 43.39036], [5.59654, 0.368587, 21.503334], [5.59654, 0.368587, 29.463215], [5.59654, 0.368587, 37.423096], [5.59654, 0.368587, 45.382977], [2.801081, 3.171426, 29.463215], [2.801081, 3.171426, 37.423096], [2.801081, 3.171426, 45.382977], [-0.0, 0.370738, 23.493304], [-0.0, 0.370738, 31.453185], [-0.0, 0.370738, 39.413066], [2.799, 3.169738, 23.493304], [2.799, 3.169738, 31.453185], [2.799, 3.169738, 39.413066], [2.799, 2.799, -0.0], [-0.0, 0.370738, 27.473245], [-0.0, 0.370738, 35.433126], [-0.0, 0.370738, 43.393007], [2.799, 3.169738, 27.473245], [2.799, 3.169738, 35.433126], [2.799, 3.169738, 43.393007], [2.79897, 0.370696, 25.483274], [2.79897, 0.370696, 33.443155], [2.79897, 0.370696, 41.403036], [1.6e-05, 3.169641, 25.483274], [1.6e-05, 3.169642, 33.443155], [1.6e-05, 3.169642, 41.403036], [2.79903, 0.37078, 21.503334], [2.79903, 0.37078, 29.463215], [2.79903, 0.37078, 37.423096], [2.79903, 0.37078, 45.382977], [5.597984, 3.169836, 29.463215], [5.597984, 3.169836, 37.423096], [5.597984, 3.169836, 45.382977]]}, "structure_after_relaxing_A": {"symbols": ["O", "O", "O", "O", "O", "O", "O", "O", "O", "O", "O", "O", "O", "O", "O", "O", "O", "O", "O", "O", "O", "O", "O", "O", "O", "O", "O", "O", "O", "O", "O", "O", "O", "Nb", "Nb", "Nb", "Nb", "Nb", "Nb", "Nb", "Nb", "Nb", "Nb", "Nb", "Ag", "Ag", "Ag", "Ag", "Ag", "Ag", "Ag", "Ag", "Ag", "Ag", "Ag", "O", "O", "O", "O", "O", "O", "O", "O", "O", "O", "O", "O", "O", "O", "O", "O", "O", "O", "O", "O", "O", "O", "O", "O", "O", "O", "O", "O", "O", "O", "O", "O", "O", "O", "O", "O", "O", "O", "O", "Ta", "Ta", "Ta", "Ta", "Ta", "Ta", "Ta", "Ta", "Ta", "Ta", "Ta", "Ta", "Ta", "K", "K", "K", "Ag", "Ag", "Ag", "K", "K", "K", "K", "Ag", "Ag", "Ag"], "cell": [[5.598, 0.0, 0.0], [0.0, 5.598, 0.0], [0.0, 0.370738, 47.372947]], "positions": [[1.240343, 1.934254, 47.158962], [1.266342, 1.664648, 7.571426], [1.192334, 1.869627, 15.421165], [4.065342, 1.40398, 8.067362], [3.967187, 1.441145, 15.879681], [1.539889, 4.704963, 47.299449], [1.532658, 4.463648, 7.571426], [1.606987, 4.668747, 15.386929], [4.331658, 4.20298, 8.067362], [4.437161, 4.231747, 15.849421], [0.266891, 0.038744, 1.958519], [0.356563, 0.168517, 9.774242], [0.273558, 0.319563, 17.583597], [2.549951, 2.726275, 1.965778], [2.442437, 2.967517, 9.774242], [2.526813, 3.219211, 17.569295], [1.619977, 1.26611, 4.157914], [1.532658, 1.471387, 11.977059], [1.572848, 1.583139, 19.604257], [4.452665, 1.719489, 3.716397], [4.331658, 1.732055, 11.481123], [4.364071, 1.926927, 19.395531], [1.190258, 4.065271, 4.109024], [1.266342, 4.270387, 11.977059], [1.196828, 4.353904, 19.765649], [3.963338, 4.508745, 3.670448], [4.065342, 4.531055, 11.481123], [4.007356, 4.74592, 19.410954], [5.257415, 0.076563, 5.86389], [5.241437, 0.235924, 13.683939], [3.137523, 2.904851, 5.861495], [3.155563, 3.034924, 13.683939], [2.95709, 3.117649, 21.517637], [0.005729, 0.137587, -0.005301], [0.0, 0.134814, 7.819394], [0.026641, 0.065286, 15.628903], [2.799, 2.933814, 7.819394], [2.778375, 2.872012, 15.633556], [0.037637, 0.284257, 3.917348], [0.0, 0.202221, 11.729091], [-0.011548, 0.172024, 19.542854], [2.779596, 3.075176, 3.90749], [2.799, 3.001221, 11.729091], [2.805451, 2.981567, 19.527844], [2.802746, 0.138005, 1.948012], [2.802457, 0.168517, 9.774242], [2.782815, 0.20088, 17.583093], [5.600561, 2.96621, 1.943348], [5.594543, 2.967517, 9.774242], [5.608728, 2.981028, 17.59489], [2.827184, 0.145116, 5.901057], [2.795543, 0.235924, 13.683939], [-0.01677, 2.954768, 5.895383], [0.003457, 3.034924, 13.683939], [0.016776, 3.051164, 21.551414], [1.438513, 1.726252, 23.469317], [1.400765, 1.768966, 31.450538], [1.402619, 1.769723, 39.387934], [4.239364, 1.793491, 23.608442], [4.196732, 1.768464, 31.453152], [4.198379, 1.770686, 39.424865], [4.03991, 1.608303, 47.483618], [1.373732, 4.52754, 23.416286], [1.401268, 4.571013, 31.453218], [1.402335, 4.572464, 39.402532], [4.164599, 4.596807, 23.538177], [4.197235, 4.57051, 31.455832], [4.198191, 4.571923, 39.439183], [4.337261, 4.055502, 0.130201], [0.053975, 0.334137, 25.489266], [0.00146, 0.37289, 33.443155], [0.048054, 0.390237, 41.404662], [2.728626, 3.183031, 25.490248], [2.796919, 3.168052, 33.443155], [2.743891, 3.153209, 41.405732], [1.403104, 1.757268, 27.493932], [1.400765, 1.768966, 35.435772], [1.388164, 1.790261, 43.471111], [4.200742, 1.76409, 27.43933], [4.196732, 1.768464, 35.433158], [4.179066, 1.740099, 43.360086], [1.399014, 4.560874, 27.517084], [1.401268, 4.571012, 35.433093], [1.432272, 4.589473, 43.430031], [4.193995, 4.565012, 27.462216], [4.197235, 4.570511, 35.430479], [4.231689, 4.54502, 43.305729], [5.496332, 0.457654, 21.516324], [5.582928, 0.37447, 29.465277], [5.59654, 0.368587, 37.423096], [5.508602, 0.291401, 45.382622], [2.819119, 3.160154, 29.465181], [2.801081, 3.171426, 37.423096], [2.952299, 3.198565, 45.387067], [-0.005147, 0.311448, 23.504244], [0.0, 0.370738, 31.453185], [0.010153, 0.374952, 39.414749], [2.807381, 3.110172, 23.500752], [2.799, 3.169738, 31.453185], [2.802734, 3.170978, 39.415531], [2.804213, 2.920175, 0.002937], [0.005685, 0.353686, 27.478311], [0.0, 0.370738, 35.433126], [0.004429, 0.406989, 43.396142], [2.798424, 3.156778, 27.475741], [2.799, 3.169738, 35.433126], [2.816635, 3.205298, 43.397127], [2.79964, 0.349079, 25.495297], [2.79897, 0.370696, 33.443155], [2.805051, 0.379003, 41.401722], [0.006509, 3.136004, 25.500062], [1.6e-05, 3.169642, 33.443155], [0.014168, 3.187415, 41.399507], [2.789769, 0.279867, 21.539567], [2.801124, 0.365627, 29.466209], [2.79903, 0.37078, 37.423096], [2.801136, 0.423605, 45.368966], [5.596179, 3.161265, 29.469177], [5.597984, 3.169836, 37.423096], [5.617247, 3.258271, 45.358429]]}}, "run_times": ["r²SCAN relaxation of a strained layer in the DFT code, 4 runs (20 atoms): 28 to 67 s each on 16 vCPUs (AMD EPYC).", "r²SCAN bands and permittivity of a strained layer in the DFT code, 2 runs (20 atoms): 89 to 146 s each on 16 vCPUs (AMD EPYC, Intel Xeon).", "r²SCAN, HSE06, dielectric-dependent hybrid and spin–orbit levels of a strained layer in the DFT code, 2 runs (20 atoms): 121 to 150 s each on 16 vCPUs (AMD EPYC, Intel Xeon).", "r²SCAN relaxation of the superlattice (120 atoms): 590 s on 16 vCPUs (Intel Xeon)."]}